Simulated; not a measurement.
{"formula": "AuSbO4", "space_group": "Cmmm", "property": "one free layer's structure and bands, and the energy to peel it off the crystal", "method": {"name": "r²SCAN+rVV10, with HSE06 for the gap that is marked so", "program": "dft", "known_error": "In our tests its exfoliation energies lay within the wide scatter of measurements for three crystals and 35% under the one measurement for a fourth, the gaps of 11 monolayers were on average a fifth narrower than tunnelling spectra give on a substrate (which itself narrows them), and the ionisation energies of three dichalcogenides were within 0.15 eV of the usual values on a substrate, so that with the narrow gaps their affinities came out 0.4 to 0.6 eV too large, while wide-gap BN's ionisation energy was 1.5 eV too small. Those tests were all without HSE06."}, "notes": ["X lies along the layer's a, and Y along its b.", "The layer's other figures leave out spin–orbit coupling.", "The layer was relaxed with about 14 Å of vacuum between its images, keeping its symmetry, and wasn't tested for distortions or unstable vibrations. Its cell is converged to about 0.3% by its stress, with any steps made between relaxations in fixed cells.", "The space group and the ground state are the bulk crystal's, as are the sizes of the errors in the later notes, though their warnings about the method hold for the layer too.", "The remaining notes are on the crystal's structure and ground state.", "In our tests on compounds of Rh, Ir, Pd, Pt or Au with oxygen or a halogen, the gap in r²SCAN+rVV10 was typically 30 to 50% narrower than HSE06's, which may itself be too wide."], "caution": "Some of these results are doubtful; see the notes after them.", "values": {"exfoliation_energy_meV_per_Å2": 31.1, "exfoliation_energy_meV_per_atom": 104, "layer_band_gap_eV": 1.3, "layer_gap_is_direct": false, "layer_least_direct_gap_eV": 1.52, "layer_valence_top_at": "Γ", "layer_conduction_bottom_at": "X", "layer_band_gap_hse06_eV": 2.69, "layer_band_gap_with_spin_orbit_eV": 1.37, "layer_ionisation_energy_eV": 7.78, "layer_electron_affinity_eV": 6.48, "layer_magnetic_order": "none", "layer_thickness_between_outermost_nuclei_Å": 2.56, "layer_strain_when_freed_percent": {"least": -0.4, "greatest": 0.7}, "layer_spacing_in_the_crystal_Å": 4.1, "shortest_contact_between_layers_Å": 2.82}, "structure": {"free_layer": {"layer_group_in_its_standard_setting": "pmmm", "cell": {"a": 3.018, "b": 6.679, "gamma": 90.0}, "columns": ["element", "x", "y", "height_Å"], "atoms": [["Au", 0.0, 0.0, 0.0], ["Sb", 0.5, 0.5, 0.0], ["O", 0.0, 0.5, -1.278], ["O", 0.5, 0.1912, 0.0], ["O", 0.5, 0.8088, 0.0], ["O", 0.0, 0.5, 1.278]], "relaxed_in": "r²SCAN+rVV10"}, "bulk_crystal": {"cell": {"a": 6.634, "b": 8.205, "c": 3.031}, "sites": [["Au", "2a", 0, 0, 0], ["Sb", "2c", 0.5, 0, 0.5], ["O", "4h", 0.1934, 0, 0.5], ["O", "4i", 0, 0.3442, 0]], "relaxed_in": "r²SCAN+rVV10", "starting_structure": "a calculated one from the Alexandria database"}}, "ground_state": {"method": "r²SCAN+rVV10", "program": "dft", "energy_above_hull_meV_per_atom": 65, "magnetic_order": "none"}, "notes_on_the_results": {"notes": ["Where the edges lie is less sure than the gap, since other valleys may come close.", "In HSE06, by the DFT code, at the same positions and without spin–orbit coupling, the layer's gap is 2.69 eV, indirect by 0.11 eV. The crystal's gap in HSE06 is 2.62 eV.", "In the DFT code's r²SCAN+rVV10, the layer's gap is 1.37 eV with spin–orbit coupling and 1.30 eV without.", "The shortest contact between the crystal's layers is Au–O, which may be partly a chemical bond, unlike those in the van der Waals crystals of our tests."]}, "run_times": {"this_property": ["r²SCAN+rVV10 single point, 25 runs (6 atoms): from 7 s (224 k-points) to 14 s (32 k-points, cell with vacuum) on 4 vCPUs (AMD EPYC), summing to 4.1 min.", "r²SCAN+rVV10 relaxation in a fixed cell, 4 runs (6 atoms, 32 k-points, cell with vacuum): from 12 s (2 steps) to 19 s (4 steps) on 4 vCPUs (AMD EPYC), summing to 62 s.", "r²SCAN+rVV10 single point with band energies, 4 runs (6 atoms): from 9 s (32 k-points, bands at 9 k-points, cell with vacuum) to 17 s (30 k-points, bands at 56 k-points) on 4 vCPUs (AMD EPYC), summing to 49 s.", "HSE06 single point with band energies, 2 runs (6 atoms): 11 s (225 k-points, bands at 5 k-points) and 14 s (42 k-points, bands at 3 k-points) on 16 vCPUs (AMD EPYC).", "r²SCAN+rVV10+SOC single point with band energies (6 atoms, 20 k-points, bands at 14 k-points, cell with vacuum): 8 s on 16 vCPUs (AMD EPYC).", "Together these used 32 vCPU-minutes."]}}